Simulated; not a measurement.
{"formula": "Cs2SnAs2Se9", "space_group": "P2_1", "property": "electric field gradients and quadrupole couplings", "method": {"name": "r²SCAN+rVV10", "program": "dft", "known_error": "In our tests on 74 crystals, 83 quadrupole couplings of various elements lay typically 10% from the measured ones, and within 25% four times in five, though small ones can be far off."}, "notes": ["The gradients are for atoms at rest. Vzz is the tensor's principal value of largest size. A coupling is the size of eQVzz/h, for the isotope's tabulated quadrupole moment Q (Stone, IAEA, INDC(NDS)-0833, 2021). A site's number counts its element's sites in the structure's order.", "Spin–orbit coupling is left out, which can move the gradients at and beside Sn. In our tests it moved some heavy elements' by next to nothing, and Bi's in Bi₂Se₃ by over half."], "caution": "Some of these results are doubtful; see the notes after them.", "values": {"sites": {"Cs1": {"Vzz_1e21_V_per_m2": -3.36, "asymmetry": 0.69, "isotope": "133Cs", "quadrupole_coupling_size_MHz": 0.278, "highest_NQR_line_MHz": 0.057}, "Cs2": {"Vzz_1e21_V_per_m2": -6.2, "asymmetry": 0.98, "isotope": "133Cs", "quadrupole_coupling_size_MHz": 0.514, "highest_NQR_line_MHz": 0.099}, "Sn": {"Vzz_1e21_V_per_m2": -2.76, "asymmetry": 0.02}, "As1": {"Vzz_1e21_V_per_m2": -18.5, "asymmetry": 0.25, "Vzz_axis": "at 53° to its shortest bond (to Se)", "isotope": "75As", "quadrupole_coupling_size_MHz": 139, "highest_NQR_line_MHz": 70.5}, "As2": {"Vzz_1e21_V_per_m2": -16.6, "asymmetry": 0.14, "Vzz_axis": "at 50° to its shortest bond (to Se)", "isotope": "75As", "quadrupole_coupling_size_MHz": 125, "highest_NQR_line_MHz": 62.7}, "Se1": {"Vzz_1e21_V_per_m2": 35.5, "asymmetry": 0.88}, "Se2": {"Vzz_1e21_V_per_m2": 53.3, "asymmetry": 0.93}, "Se3": {"Vzz_1e21_V_per_m2": -36.5, "asymmetry": 0.7}, "Se4": {"Vzz_1e21_V_per_m2": -53.0, "asymmetry": 0.66}, "Se5": {"Vzz_1e21_V_per_m2": -53.7, "asymmetry": 0.64}, "Se6": {"Vzz_1e21_V_per_m2": 51.2, "asymmetry": 0.94}, "Se7": {"Vzz_1e21_V_per_m2": -52.2, "asymmetry": 0.58}, "Se8": {"Vzz_1e21_V_per_m2": 52.6, "asymmetry": 0.86}, "Se9": {"Vzz_1e21_V_per_m2": -35.1, "asymmetry": 0.84}}}, "structure": {"cell": {"a": 7.137, "b": 17.52, "c": 7.746, "beta": 116.39}, "sites": [["Cs", "2a", 0.0801, 0, 0.0065], ["Cs", "2a", 0.2993, 0.2326, 0.737], ["Sn", "2a", 0.3272, 0.6289, 0.6211], ["As", "2a", 0.1816, 0.4377, 0.5572], ["As", "2a", 0.373, 0.8478, 0.6673], ["Se", "2a", 0.0402, 0.0429, 0.5002], ["Se", "2a", 0.1932, 0.6912, 0.2654], ["Se", "2a", 0.2014, 0.7513, 0.7494], ["Se", "2a", 0.2652, 0.8224, 0.3267], ["Se", "2a", 0.2676, 0.3033, 0.1698], ["Se", "2a", 0.2787, 0.1772, 0.2792], ["Se", "2a", 0.3779, 0.4403, 0.916], ["Se", "2a", 0.4038, 0.5711, 0.974], ["Se", "2a", 0.4373, 0.5005, 0.4902]], "relaxed_in": "r²SCAN+rVV10", "starting_structure": "a measured one from the Crystallography Open Database"}, "ground_state": {"method": "r²SCAN+rVV10", "program": "dft", "energy_above_hull_meV_per_atom": 0, "magnetic_order": "none"}, "notes_on_the_results": {"notes": ["By Löwdin's projections, As1's p orbital along the axis of Vzz holds 1.18 electrons, and the two across it 0.88 each on average; As2's p orbital along the axis of Vzz holds 1.16 electrons, and the two across it 0.88 each on average. These counts move charge from anions to cations, so they compare only between sites with like neighbours, and to about 0.03 electron. In our tests such counts followed large changes of a gradient, but not always those of about 10%.", "Where the asymmetry is near 1, Vzz's sign and axis say little.", "The remaining notes are on the crystal's structure and ground state.", "At its size, the gap in r²SCAN+rVV10 is typically 20 to 40% too narrow, by our tests, and can be under half the real one."]}, "run_times": {"this_property": ["r²SCAN+rVV10 single point with electric field gradients (28 atoms, 60 k-points): 54 s on 16 vCPUs (AMD EPYC).", "r²SCAN+rVV10 single point (28 atoms, 60 k-points): 88 s on 16 vCPUs (AMD EPYC).", "Together these used 38 vCPU-minutes."]}}